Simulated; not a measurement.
{"subject": "Diffusion of the Ti interstitial along the Σ11 (113)[1-10] symmetric tilt boundary of TiN (rock salt)", "series": ["Interstitials diffusing along the Σ11 (113)[1-10] symmetric tilt boundary of TiN (rock salt), in which the moving element changes", "Diffusion of the Ti interstitial along grain boundaries of TiN (rock salt), in which the boundary changes"], "method": "Plane-wave PAW r²SCAN, at a cutoff of 510 eV, with no spin–orbit coupling, zero-point energy, tunnelling or entropy. The periodic cell has 200 sites and one defect, 9.0 Å from its images. Its size is fixed, as are the atoms at its second boundary, 13.8 Å away. The perfect crystal's cell has 128 sites, and meshes that are about as dense. The perfect crystal's lowest form was also relaxed in r²SCAN in a cell of 432 sites. That changes its lowest energy by -0.22 eV in r²SCAN, and the segregation energies count from there. PBEsol and RPBE take r²SCAN's change. The perfect crystal's barriers are still the smaller cell's. A learned potential proposed the defect's forms and the hops between them, some of several atoms at once, within about 4.5 Å of the boundary. An optimiser of ours then relaxed on r²SCAN's forces the forms that might be lowest, and the forms and saddles of the lowest routes, aiming at 0.03 eV/Å, on 6 k-points and with a Gaussian smearing of 0.25 eV. Those runs had no spin. Hops in which atoms pass from site to site in a ring round the cell were left out. Each relaxed hop was traced from end to end, in steps that move no atom by more than about 1 Å, so a short one may have no points but its ends and its top. No frequencies were calculated. Each energy is a single point on 27 k-points, with a search for lower electronic states, extrapolated from a smearing of 0.15 eV. There the program solves a few k-points and interpolates to the rest, and the search's trials take a coarser mesh. The other methods are such single points on r²SCAN's deciding structures, on 27 k-points, scaled to their own volume of TiN: PBEsol (480 eV, lengths × 0.9931) and RPBE (480 eV, lengths × 1.01). Lengths, charges and moments are r²SCAN's. A route is a chain of hops that carries the defect on without end, at least partly along the named direction, and its migration barrier is its highest point over that defect's lowest form. Of the host's atoms only Ti was sent from site to site, so forms and routes with antisites weren't sought, though any that turned up count. They could raise or lower the barrier. The clean boundary has the crystal's composition, and a strongly bound defect may mean that a real one doesn't. Each migration barrier counts from the lowest state in its own cell, so where the boundary binds the mover it can have a higher one than the crystal and still carry more.", "known_errors": "In random cases without a gap, a second search, twice as hard and on another potential, changed the easiest direction's value by 0.03 eV on average (2% of the mean value), and by over 0.1 eV in 4 of 32, and the other direction's by 0.02 eV on average (1% of the mean value), and by over 0.1 eV in 3 of 32. In tests, mostly of metals' grain boundaries, a new search in a cell of about twice the area changed the easiest direction's value by 0.15 eV on average (8% of the mean value), and by over 0.1 eV in 7 of 12, and the other direction's by 0.13 eV on average (6% of the mean value), and by over 0.1 eV in 3 of 11. One ordered boundary or interface at 0 K isn't a real one, which is more disordered and has many routes. ", "lab_check": "Too few measurements could be compared to pass or fail our migration barriers in conducting compounds. The mean error of r²SCAN was 1.56 eV for 3 loosely measured activation energies of guests in films of TiN (205% of their size, with all of ours too high). Such measurements disagree widely, and a film may have open gaps between its grains.", "clean_boundary": {"method": "r²SCAN", "crystal": "rock salt", "sigma": 11, "disorientation_deg": 50.48, "energy_J_m2": 2.696, "excess_volume_A": 1.03, "roomiest_hole_radius_A": 2.31, "roomiest_hole_radius_in_the_bulk_A": 1.83, "repeat_in_coincidence_cells": 1, "found_by": "A search of 621 trials on interatomic potentials, ranked by the learned PET-MAD, varied the grains' slide, the boundary's number of atoms and its repeat, at the crystal's composition. r²SCAN relaxed the lowest candidates, and this is the lowest of those that ended soundly, or the simplest that ties with it."}, "doubts": ["Some of these results are doubtful; see the notes after them."], "in_the_perfect_crystal": [{"defect": "the Ti interstitial", "searched": {"PET-MAD": {"starts": 39, "forms": 3, "paths": 180}, "r²SCAN": {"forms": 3, "paths": 6, "further_tops_looked_at": 12}}, "forms": [{"form": "A", "Ti_atom_farthest_off_a_site": {"neighbours_A": {"N": [1.9, 1.9, 1.9, 1.91], "Ti": [2.27, 2.28, 2.28, 2.28]}, "next_atom_beyond_those_A": 3.55, "Voronoi_volume_A3": 7.6, "from_the_nearest_Ti_site_A": 1.82, "Bader_charge_e": 1.38}, "host_atoms_well_off_their_sites": 1, "over_the_lowest_form_eV": {"r²SCAN": 0.0}}, {"form": "B", "Ti_atom_farthest_off_a_site": {"neighbours_A": {"N": [1.92, 1.92, 1.92], "Ti": [1.95]}, "next_atom_beyond_those_A": 2.47, "Voronoi_volume_A3": 9.2, "from_the_nearest_Ti_site_A": 0.98, "Bader_charge_e": 1.12, "moment_muB": 0.16}, "host_atoms_well_off_their_sites": 2, "over_the_lowest_form_eV": {"r²SCAN": 0.07}}], "main_hops": [{"hop": 1, "between_forms": ["A", "B"], "atoms_that_move_A": [["Ti", 0.85]], "Ti_at_the_top": {"neighbours_A": {"N": [1.9, 1.9, 1.91, 2.13], "Ti": [2.09, 2.34, 2.36, 2.36]}, "next_atom_beyond_those_A": 3.25, "Voronoi_volume_A3": 8.2, "Bader_charge_e": 1.27}, "top_over_its_two_ends_eV": {"r²SCAN": [0.16, 0.09]}, "top_over_the_lowest_form_eV": {"r²SCAN": 0.16}}], "lowest_route_in_any_direction": {"hops_in_a_repeat": 4, "repeat_A": 5.98, "highest_hop": 1, "migration_barrier_eV": {"r²SCAN": 0.16, "PBEsol": 0.09, "RPBE": 0.15}}}], "at_the_boundary": [{"defect": "the Ti interstitial", "searched": {"PET-MAD": {"starts": 100, "forms": 49, "paths": 643}, "r²SCAN": {"forms": 10, "paths": 9, "further_tops_looked_at": 6}}, "forms": [{"form": "A", "Ti_atom_farthest_off_a_site": {"height_A": 0.38, "neighbours_A": {"N": [1.97, 1.97, 1.97]}, "next_atom_beyond_those_A": 2.74, "Voronoi_volume_A3": 13.0, "from_the_nearest_Ti_site_A": 2.63, "Bader_charge_e": 1.22}, "host_atoms_well_off_their_sites": 1, "over_the_lowest_form_eV": {"r²SCAN": 0.0}}, {"form": "B", "Ti_atom_farthest_off_a_site": {"height_A": 0.29, "neighbours_A": {"N": [1.99, 2.01, 2.07, 2.15]}, "next_atom_beyond_those_A": 2.64, "Voronoi_volume_A3": 11.2, "from_the_nearest_Ti_site_A": 2.64, "Bader_charge_e": 1.36}, "host_atoms_well_off_their_sites": 4, "over_the_lowest_form_eV": {"r²SCAN": 0.39}}, {"form": "C", "Ti_atom_farthest_off_a_site": {"height_A": 0.25, "neighbours_A": {"N": [2.0, 2.04, 2.06, 2.16]}, "next_atom_beyond_those_A": 2.62, "Voronoi_volume_A3": 11.2, "from_the_nearest_Ti_site_A": 2.6, "Bader_charge_e": 1.38}, "host_atoms_well_off_their_sites": 6, "over_the_lowest_form_eV": {"r²SCAN": 0.48}}, {"form": "D", "Ti_atom_farthest_off_a_site": {"height_A": 0.3, "neighbours_A": {"N": [1.98, 2.0, 2.09, 2.12]}, "next_atom_beyond_those_A": 2.65, "Voronoi_volume_A3": 11.3, "from_the_nearest_Ti_site_A": 2.62, "Bader_charge_e": 1.37}, "host_atoms_well_off_their_sites": 4, "over_the_lowest_form_eV": {"r²SCAN": 0.61}}, {"form": "E", "Ti_atom_farthest_off_a_site": {"height_A": 0.33, "neighbours_A": {"N": [1.95, 2.03, 2.04, 2.14]}, "next_atom_beyond_those_A": 2.68, "Voronoi_volume_A3": 11.7, "from_the_nearest_Ti_site_A": 2.68, "Bader_charge_e": 1.46}, "host_atoms_well_off_their_sites": 5, "over_the_lowest_form_eV": {"r²SCAN": 0.73}}, {"form": "F", "Ti_atom_farthest_off_a_site": {"height_A": 0.25, "neighbours_A": {"N": [1.98, 2.11, 2.11, 2.14, 2.14]}, "next_atom_beyond_those_A": 2.58, "Voronoi_volume_A3": 10.1, "from_the_nearest_Ti_site_A": 2.58, "Bader_charge_e": 1.48}, "host_atoms_well_off_their_sites": 5, "over_the_lowest_form_eV": {"r²SCAN": 0.79}}, {"form": "G", "Ti_atom_farthest_off_a_site": {"height_A": 0.29, "neighbours_A": {"N": [1.95, 2.0, 2.05, 2.11]}, "next_atom_beyond_those_A": 2.69, "Voronoi_volume_A3": 11.6, "from_the_nearest_Ti_site_A": 2.6, "Bader_charge_e": 1.52}, "host_atoms_well_off_their_sites": 5, "over_the_lowest_form_eV": {"r²SCAN": 0.93}}, {"form": "H", "Ti_atom_farthest_off_a_site": {"height_A": 0.29, "neighbours_A": {"N": [1.95, 2.0, 2.05, 2.11]}, "next_atom_beyond_those_A": 2.69, "Voronoi_volume_A3": 11.6, "from_the_nearest_Ti_site_A": 2.6, "Bader_charge_e": 1.52}, "host_atoms_well_off_their_sites": 5, "over_the_lowest_form_eV": {"r²SCAN": 0.93}}, {"form": "I", "Ti_atom_farthest_off_a_site": {"height_A": 0.29, "neighbours_A": {"N": [1.98, 1.98, 2.04, 2.18]}, "next_atom_beyond_those_A": 2.64, "Voronoi_volume_A3": 11.1, "from_the_nearest_Ti_site_A": 2.65, "Bader_charge_e": 1.4}, "host_atoms_well_off_their_sites": 4, "over_the_lowest_form_eV": {"r²SCAN": 1.34}}, {"form": "J", "Ti_atom_farthest_off_a_site": {"height_A": 0.26, "neighbours_A": {"N": [1.98, 2.06, 2.07, 2.16]}, "next_atom_beyond_those_A": 2.44, "Voronoi_volume_A3": 10.9, "from_the_nearest_Ti_site_A": 2.61, "Bader_charge_e": 1.48}, "host_atoms_well_off_their_sites": 6, "over_the_lowest_form_eV": {"r²SCAN": 2.24}}], "main_hops": [{"hop": 1, "between_forms": ["A", "A"], "atoms_that_move_A": [["Ti", 2.99]], "Ti_at_the_top": {"height_A": 0.16, "neighbours_A": {"N": [2.02, 2.17, 2.3, 2.34], "Ti": [2.48, 2.58]}, "next_atom_beyond_those_A": 2.67, "Voronoi_volume_A3": 13.8, "Bader_charge_e": 1.18}, "top_over_its_two_ends_eV": {"r²SCAN": [1.11, 1.11]}, "top_over_the_lowest_form_eV": {"r²SCAN": 1.11}}, {"hop": 2, "between_forms": ["J", "E"], "atoms_that_move_A": [["Ti", 1.48]], "Ti_at_the_top": {"height_A": 0.32, "neighbours_A": {"N": [1.96, 1.97, 2.04]}, "next_atom_beyond_those_A": 2.48, "Voronoi_volume_A3": 13.2, "Bader_charge_e": 1.72}, "top_over_its_two_ends_eV": {"r²SCAN": [0.06, 1.58]}, "top_over_the_lowest_form_eV": {"r²SCAN": 2.3}}, {"hop": 3, "between_forms": ["D", "B"], "atoms_that_move_A": [["Ti", 2.78]], "Ti_at_the_top": {"height_A": 0.11, "neighbours_A": {"N": [2.03, 2.05]}, "next_atom_beyond_those_A": 2.32, "Voronoi_volume_A3": 14.0, "Bader_charge_e": 1.33, "moment_muB": 0.27}, "top_over_its_two_ends_eV": {"r²SCAN": [1.75, 1.97]}, "top_over_the_lowest_form_eV": {"r²SCAN": 2.36}}, {"hop": 4, "between_forms": ["G", "D"], "atoms_that_move_A": [["Ti", 2.94]], "Ti_at_the_top": {"height_A": 0.65, "neighbours_A": {"N": [2.0, 2.01]}, "next_atom_beyond_those_A": 2.4, "Voronoi_volume_A3": 12.8, "Bader_charge_e": 1.74}, "top_over_its_two_ends_eV": {"r²SCAN": [1.51, 1.83]}, "top_over_the_lowest_form_eV": {"r²SCAN": 2.44}}, {"hop": 5, "between_forms": ["J", "H"], "atoms_that_move_A": [["Ti", 1.98]], "Ti_at_the_top": {"height_A": 0.29, "neighbours_A": {"N": [1.96, 2.0, 2.0]}, "next_atom_beyond_those_A": 2.6, "Voronoi_volume_A3": 12.9, "Bader_charge_e": 1.76}, "top_over_its_two_ends_eV": {"r²SCAN": [0.23, 1.54]}, "top_over_the_lowest_form_eV": {"r²SCAN": 2.47}}], "lowest_route_along_[1-10]": {"hops_in_a_repeat": 1, "repeat_A": {"[1-10]": 2.99, "[33-2]": 0.0}, "highest_hop": 1, "migration_barrier_eV": {"r²SCAN": 1.11, "PBEsol": 1.26, "RPBE": 1.21}}, "lowest_route_along_[33-2]": {"highest_hop": 5, "migration_barrier_eV": {"r²SCAN": 2.47, "PBEsol": 2.48, "RPBE": 2.41}}}], "result": {"in the perfect crystal": {"migration_barrier_eV": {"r²SCAN": 0.16, "PBEsol": 0.09, "RPBE": 0.15}}, "along [1-10]": {"migration_barrier_eV": {"r²SCAN": 1.11, "PBEsol": 1.26, "RPBE": 1.21}}, "along [33-2]": {"migration_barrier_eV": {"r²SCAN": 2.47, "PBEsol": 2.48, "RPBE": 2.41}}, "segregation_energy_eV_negative_if_bound": {"r²SCAN": -9.89, "PBEsol": -10.18, "RPBE": -9.2}, "easiest_top_over_the_lowest_state_in_the_perfect_crystal_eV": {"r²SCAN": -8.78, "PBEsol": -8.93, "RPBE": -7.98}, "easiest_direction_less_the_perfect_crystal_eV": {"r²SCAN": 0.95, "PBEsol": 1.16, "RPBE": 1.06}, "agreement": "The methods agree on the sign. In r²SCAN, PBEsol and RPBE the migration barrier is higher along the boundary. They span 0.21 eV, or 18% of the largest.", "with_the_segregation_energy_counted": {"about": "That difference plus the segregation energy is the change in the activation energy of the flux that this defect carries, while it's dilute and in equilibrium with the perfect crystal. A strongly bound one soon fills its sites, and then gains less. Another defect may carry more.", "easiest_direction_less_the_perfect_crystal_eV": {"r²SCAN": -8.94, "PBEsol": -9.02, "RPBE": -8.14}, "agreement": "The methods agree on the sign. In r²SCAN, PBEsol and RPBE that flux has a lower activation energy along the boundary. They span 0.88 eV, or 10% of the largest."}, "log10_rates": {"about": "The common logarithm of (kT/h) exp(−E/kT), per second, with that migration barrier as E. The prefactor is assumed, and entropies and correlation are left out, so it may be off by a few powers of ten. It's for a defect that is already there.", "at_100_C": {"easiest direction": {"r²SCAN": -2.1, "PBEsol": -4.1, "RPBE": -3.5, "spread": 2.0}, "perfect crystal": {"r²SCAN": 10.7, "PBEsol": 11.7, "RPBE": 10.9, "spread": 1.0}}, "at_400_C": {"easiest direction": {"r²SCAN": 4.8, "PBEsol": 3.7, "RPBE": 4.1, "spread": 1.1}, "perfect crystal": {"r²SCAN": 11.9, "PBEsol": 12.5, "RPBE": 12.0, "spread": 0.6}}}}, "structures": {"of": "the Ti interstitial, at the boundary, relaxed in r²SCAN", "cell_A": [[7.4815, -4.9627, 0.0], [7.4815, 4.9627, 0.0], [0.0, 0.0, 27.5795]], "boundary_at_z_A": 13.79, "symbols": "N N N N N N N N N N Ti Ti Ti Ti Ti Ti Ti Ti Ti Ti N N N N N N N N N N N N N N N N N N N N N N N N N N N N N N N N N N N N N N N N N N N N N N N N N N N N N N N N N N N N N N N N N N N N N N N N N N N N N N N N N N N N N N N N N N Ti Ti Ti Ti Ti Ti Ti Ti Ti Ti Ti Ti Ti Ti Ti Ti Ti Ti Ti Ti Ti Ti Ti Ti Ti Ti Ti Ti Ti Ti Ti Ti Ti Ti Ti Ti Ti Ti Ti Ti Ti Ti Ti Ti Ti Ti Ti Ti Ti Ti Ti Ti Ti Ti Ti Ti Ti Ti Ti Ti Ti Ti Ti Ti Ti Ti Ti Ti Ti Ti Ti Ti Ti Ti Ti Ti Ti Ti Ti Ti Ti Ti Ti Ti Ti Ti Ti Ti Ti Ti Ti", "lowest_form_A": [[0.75, 2.04, 0.84], [2.24, 3.51, 26.06], [3.74, 2.04, 0.84], [5.24, 3.51, 26.06], [6.73, 2.04, 0.84], [8.23, 3.51, 26.06], [9.73, 2.04, 0.84], [11.22, 3.51, 26.06], [12.72, 2.04, 0.84], [14.22, 3.51, 26.06], [2.24, 3.29, 1.51], [0.75, 2.26, 26.55], [5.24, 3.29, 1.51], [3.74, 2.26, 26.55], [8.23, 3.29, 1.51], [6.73, 2.26, 26.55], [11.22, 3.29, 1.51], [9.73, 2.26, 26.55], [14.22, 3.29, 1.51], [12.72, 2.26, 26.55], [3.74, 4.62, 2.02], [2.24, 2.37, 3.26], [0.75, 0.1, 4.54], [3.74, 2.78, 5.85], [2.24, 0.52, 7.09], [2.25, 3.22, 8.36], [0.75, 0.97, 9.63], [3.74, 3.66, 10.94], [2.25, 1.35, 12.29], [3.76, 3.0, 14.6], [0.75, 0.43, 15.84], [2.25, 2.67, 17.08], [3.74, 4.9, 18.35], [0.75, 2.2, 19.65], [2.24, 4.43, 20.9], [2.24, 1.71, 22.17], [3.74, 3.96, 23.47], [0.75, 1.22, 24.76], [6.73, 4.62, 2.02], [5.24, 2.37, 3.26], [3.74, 0.1, 4.54], [6.73, 2.77, 5.84], [5.24, 0.52, 7.09], [5.24, 3.22, 8.35], [3.73, 0.95, 9.65], [6.73, 3.65, 10.9], [5.22, 1.35, 12.26], [6.78, 3.09, 14.59], [3.76, 0.44, 15.83], [5.23, 2.66, 17.07], [6.73, 4.91, 18.38], [3.74, 2.2, 19.66], [5.24, 4.44, 20.9], [5.24, 1.71, 22.17], [6.73, 3.96, 23.47], [3.74, 1.22, 24.76], [9.73, 4.62, 2.02], [8.23, 2.37, 3.26], [6.73, 0.1, 4.54], [9.73, 2.78, 5.84], [8.23, 0.52, 7.09], [8.23, 3.22, 8.34], [6.73, 0.94, 9.64], [9.73, 3.65, 10.9], [8.23, 1.35, 12.22], [9.69, 3.09, 14.59], [6.74, 0.43, 15.81], [8.23, 2.65, 17.09], [9.74, 4.91, 18.38], [6.73, 2.2, 19.66], [8.23, 4.44, 20.91], [8.23, 1.71, 22.17], [9.73, 3.96, 23.47], [6.73, 1.22, 24.76], [12.72, 4.62, 2.02], [11.22, 2.37, 3.26], [9.73, 0.1, 4.54], [12.72, 2.78, 5.84], [11.22, 0.52, 7.09], [11.22, 3.22, 8.35], [9.73, 0.94, 9.64], [12.72, 3.66, 10.94], [11.25, 1.35, 12.26], [12.7, 3.0, 14.61], [9.72, 0.43, 15.81], [11.23, 2.66, 17.07], [12.72, 4.9, 18.35], [9.73, 2.2, 19.66], [11.22, 4.44, 20.9], [11.22, 1.71, 22.17], [12.72, 3.96, 23.47], [9.73, 1.22, 24.76], [15.71, 4.62, 2.02], [14.21, 2.37, 3.26], [12.72, 0.1, 4.54], [15.71, 2.78, 5.84], [14.22, 0.52, 7.09], [14.22, 3.22, 8.36], [12.73, 0.95, 9.65], [15.71, 3.66, 10.97], [14.21, 1.35, 12.3], [15.71, 3.0, 14.62], [12.7, 0.44, 15.83], [14.21, 2.67, 17.08], [15.71, 4.9, 18.36], [12.72, 2.2, 19.66], [14.22, 4.43, 20.9], [14.22, 1.71, 22.17], [15.71, 3.96, 23.48], [12.72, 1.22, 24.76], [0.75, 0.97, 2.56], [3.74, 3.72, 3.96], [2.24, 1.45, 5.15], [2.24, 4.14, 6.45], [0.75, 1.87, 7.72], [3.75, 4.54, 9.03], [2.23, 2.34, 10.28], [0.75, 0.04, 11.48], [3.75, 2.63, 12.73], [0.75, -0.62, 14.17], [3.73, 4.09, 16.35], [0.75, 1.27, 17.71], [2.25, 3.54, 18.97], [2.24, 0.84, 20.27], [3.74, 3.07, 21.55], [0.75, 0.38, 22.83], [2.25, 2.54, 24.08], [3.74, 4.78, 25.31], [3.74, 0.97, 2.56], [6.73, 3.72, 3.96], [5.24, 1.45, 5.15], [5.24, 4.13, 6.45], [3.74, 1.87, 7.74], [6.74, 4.54, 9.01], [5.23, 2.35, 10.24], [3.73, 0.12, 11.49], [6.74, 2.62, 12.65], [5.28, 1.8, 15.28], [6.68, 4.05, 16.44], [3.76, 1.3, 17.78], [5.23, 3.55, 18.98], [5.24, 0.84, 20.26], [6.73, 3.07, 21.55], [3.74, 0.38, 22.84], [5.24, 2.54, 24.08], [6.73, 4.78, 25.31], [6.73, 0.97, 2.55], [9.73, 3.72, 3.96], [8.23, 1.45, 5.15], [8.23, 4.13, 6.44], [6.73, 1.86, 7.74], [9.72, 4.54, 9.01], [8.23, 2.33, 10.22], [6.73, 0.1, 11.47], [9.72, 2.62, 12.65], [8.23, 1.72, 15.35], [9.78, 4.05, 16.44], [6.74, 1.29, 17.78], [8.23, 3.54, 18.99], [8.23, 0.83, 20.27], [9.73, 3.07, 21.55], [6.73, 0.38, 22.84], [8.23, 2.54, 24.08], [9.73, 4.78, 25.31], [9.73, 0.97, 2.55], [12.72, 3.72, 3.96], [11.22, 1.45, 5.15], [11.22, 4.13, 6.45], [9.73, 1.86, 7.74], [12.72, 4.54, 9.03], [11.23, 2.35, 10.24], [9.73, 0.1, 11.47], [12.71, 2.63, 12.73], [11.18, 1.8, 15.28], [12.73, 4.09, 16.35], [9.72, 1.29, 17.79], [11.23, 3.55, 18.98], [11.22, 0.84, 20.26], [12.72, 3.07, 21.55], [9.73, 0.38, 22.84], [11.22, 2.54, 24.08], [12.72, 4.78, 25.31], [12.72, 0.97, 2.55], [15.71, 3.72, 3.97], [14.22, 1.45, 5.15], [14.22, 4.13, 6.45], [12.72, 1.87, 7.74], [15.71, 4.53, 9.02], [14.23, 2.34, 10.28], [12.73, 0.12, 11.49], [15.71, 2.59, 12.78], [14.16, 1.82, 15.31], [15.71, 4.06, 16.35], [12.71, 1.3, 17.78], [14.22, 3.54, 18.97], [14.22, 0.84, 20.27], [15.71, 3.08, 21.57], [12.72, 0.38, 22.84], [14.22, 2.54, 24.08], [15.71, 4.78, 25.3], [2.3, 1.82, 15.3]], "top_of_the_easiest_route_A": [[0.75, 2.04, 0.84], [2.24, 3.51, 26.06], [3.74, 2.04, 0.84], [5.24, 3.51, 26.06], [6.73, 2.04, 0.84], [8.23, 3.51, 26.06], [9.73, 2.04, 0.84], [11.22, 3.51, 26.06], [12.72, 2.04, 0.84], [14.22, 3.51, 26.06], [2.24, 3.29, 1.51], [0.75, 2.26, 26.55], [5.24, 3.29, 1.51], [3.74, 2.26, 26.55], [8.23, 3.29, 1.51], [6.73, 2.26, 26.55], [11.22, 3.29, 1.51], [9.73, 2.26, 26.55], [14.22, 3.29, 1.51], [12.72, 2.26, 26.55], [3.74, 4.62, 2.02], [2.25, 2.37, 3.26], [0.75, 0.11, 4.55], [3.74, 2.79, 5.85], [2.25, 0.54, 7.09], [2.25, 3.24, 8.36], [0.75, 0.98, 9.64], [3.75, 3.69, 10.95], [2.28, 1.4, 12.25], [3.75, 2.94, 14.64], [0.68, 0.38, 15.72], [2.25, 2.63, 17.06], [3.75, 4.87, 18.34], [0.75, 2.17, 19.65], [2.24, 4.42, 20.9], [2.24, 1.69, 22.16], [3.74, 3.95, 23.47], [0.75, 1.22, 24.76], [6.73, 4.62, 2.02], [5.24, 2.37, 3.27], [3.74, 0.11, 4.55], [6.74, 2.79, 5.85], [5.24, 0.54, 7.1], [5.24, 3.25, 8.35], [3.74, 0.97, 9.66], [6.74, 3.67, 10.88], [5.22, 1.38, 12.26], [6.73, 2.98, 14.63], [3.72, 0.39, 15.82], [5.23, 2.61, 17.08], [6.73, 4.88, 18.37], [3.74, 2.17, 19.66], [5.24, 4.42, 20.9], [5.24, 1.7, 22.17], [6.73, 3.95, 23.47], [3.74, 1.22, 24.76], [9.73, 4.62, 2.02], [8.23, 2.37, 3.27], [6.74, 0.11, 4.55], [9.73, 2.79, 5.85], [8.24, 0.53, 7.1], [8.24, 3.25, 8.35], [6.74, 0.96, 9.66], [9.74, 3.69, 10.95], [8.26, 1.38, 12.26], [9.72, 2.93, 14.64], [6.73, 0.4, 15.84], [8.23, 2.61, 17.08], [9.72, 4.87, 18.34], [6.73, 2.17, 19.66], [8.23, 4.42, 20.9], [8.23, 1.7, 22.17], [9.72, 3.95, 23.47], [6.73, 1.22, 24.76], [12.72, 4.62, 2.02], [11.22, 2.37, 3.26], [9.73, 0.11, 4.55], [12.72, 2.79, 5.85], [11.23, 0.54, 7.09], [11.23, 3.24, 8.37], [9.74, 0.97, 9.66], [12.73, 3.68, 10.98], [11.21, 1.4, 12.26], [12.69, 3.04, 14.63], [9.75, 0.39, 15.82], [11.22, 2.63, 17.06], [12.71, 4.88, 18.37], [9.73, 2.17, 19.66], [11.22, 4.42, 20.9], [11.22, 1.69, 22.16], [12.72, 3.95, 23.47], [9.72, 1.22, 24.76], [15.71, 4.62, 2.02], [14.22, 2.37, 3.26], [12.72, 0.11, 4.55], [15.72, 2.79, 5.85], [14.22, 0.54, 7.09], [14.22, 3.24, 8.38], [12.73, 0.98, 9.64], [15.72, 3.68, 10.98], [14.22, 1.33, 12.3], [15.74, 3.04, 14.63], [12.78, 0.38, 15.73], [14.21, 2.68, 17.15], [15.72, 4.88, 18.37], [12.71, 2.17, 19.65], [14.21, 4.42, 20.91], [14.21, 1.69, 22.16], [15.71, 3.95, 23.47], [12.72, 1.22, 24.76], [0.75, 0.97, 2.56], [3.74, 3.73, 3.97], [2.25, 1.46, 5.16], [2.25, 4.15, 6.46], [0.75, 1.9, 7.74], [3.75, 4.58, 9.03], [2.25, 2.39, 10.28], [0.78, 0.09, 11.48], [3.78, 2.68, 12.76], [-0.72, -0.08, 13.95], [3.73, 4.02, 16.35], [0.74, 1.25, 17.73], [2.25, 3.52, 18.96], [2.24, 0.81, 20.26], [3.74, 3.06, 21.55], [0.75, 0.37, 22.84], [2.24, 2.53, 24.08], [3.74, 4.78, 25.3], [3.74, 0.97, 2.56], [6.74, 3.73, 3.96], [5.24, 1.46, 5.16], [5.24, 4.15, 6.45], [3.75, 1.89, 7.75], [6.74, 4.57, 9.01], [5.23, 2.36, 10.24], [3.74, 0.15, 11.5], [6.74, 2.65, 12.67], [5.24, 1.7, 15.31], [6.73, 3.98, 16.46], [3.73, 1.27, 17.77], [5.23, 3.52, 18.97], [5.23, 0.81, 20.27], [6.73, 3.06, 21.55], [3.74, 0.37, 22.84], [5.24, 2.54, 24.08], [6.73, 4.78, 25.3], [6.74, 0.97, 2.56], [9.73, 3.73, 3.97], [8.24, 1.46, 5.16], [8.24, 4.15, 6.45], [6.74, 1.88, 7.75], [9.74, 4.58, 9.03], [8.25, 2.36, 10.24], [6.74, 0.13, 11.49], [9.7, 2.68, 12.76], [8.22, 1.71, 15.31], [9.73, 4.02, 16.35], [6.73, 1.25, 17.78], [8.23, 3.52, 18.97], [8.23, 0.81, 20.27], [9.73, 3.06, 21.55], [6.73, 0.37, 22.84], [8.23, 2.54, 24.08], [9.72, 4.78, 25.3], [9.73, 0.97, 2.56], [12.72, 3.72, 3.97], [11.23, 1.46, 5.16], [11.23, 4.15, 6.46], [9.73, 1.89, 7.75], [12.73, 4.56, 9.04], [11.24, 2.38, 10.28], [9.74, 0.15, 11.5], [12.71, 2.63, 12.77], [11.22, 1.73, 15.29], [12.69, 4.06, 16.4], [9.73, 1.27, 17.77], [11.22, 3.52, 18.97], [11.23, 0.81, 20.26], [12.72, 3.06, 21.56], [9.73, 0.37, 22.84], [11.22, 2.53, 24.08], [12.72, 4.78, 25.3], [12.72, 0.97, 2.56], [15.72, 3.72, 3.97], [14.22, 1.46, 5.16], [14.22, 4.16, 6.45], [12.73, 1.9, 7.74], [15.72, 4.56, 9.04], [14.22, 2.33, 10.33], [12.71, 0.09, 11.49], [15.73, 2.63, 12.77], [14.21, 1.97, 15.35], [15.74, 4.06, 16.4], [12.73, 1.26, 17.74], [14.21, 3.52, 18.99], [14.21, 0.81, 20.25], [15.71, 3.06, 21.56], [12.72, 0.37, 22.84], [14.21, 2.53, 24.08], [15.71, 4.78, 25.3], [2.25, 1.73, 15.29]]}, "notes_on_the_results": {"doubts": ["For the Ti interstitial, at the boundary: at its highest point along [33-2] the two sides have sheared by 0.4 Å, which one defect couldn't do to a wide boundary, so that barrier may depend on the cell's width."]}, "run_times": ["search for forms and paths on the learned potential PET-MAD (201 atoms): 10,638 s on 16 vCPUs (AMD EPYC).", "r²SCAN relaxations of forms, paths and saddles in the DFT code, 14 runs (201 atoms): 13 to 123 s each on one H100.", "force constants on the learned potential PET-MAD, from which DFT's optimiser starts, 10 runs (201 atoms): 46 to 232 s each on 8 vCPUs (AMD EPYC, Intel Xeon).", "search for forms and paths on the learned potential PET-MAD, 22 runs (129 to 201 atoms): 2 to 2,680 s each on 8 vCPUs (AMD EPYC, Intel Xeon).", "r²SCAN single point, with a search for lower electronic states, in the DFT code, 22 runs (129 to 433 atoms): 37 to 153 s each on one H100.", "PBEsol stresses of the perfect crystal, for its lattice, in the DFT code (2 atoms): 5 s on 16 vCPUs (AMD EPYC).", "PBEsol single point, with a search for lower electronic states, in the DFT code, 7 runs (129 to 201 atoms): 23 to 35 s each on one H100.", "RPBE stresses of the perfect crystal, for its lattice, in the DFT code (2 atoms): 5 s on 16 vCPUs (AMD EPYC).", "RPBE single point, with a search for lower electronic states, in the DFT code, 7 runs (129 to 201 atoms): 22 to 37 s each on one H100.", "r²SCAN relaxations of forms, paths and saddles in the DFT code, 17 runs (129 atoms): 213 to 5,205 s each on 8 vCPUs (AMD EPYC, AMD EPYC 9755).", "r²SCAN single point, with a search for lower electronic states, in the DFT code (128 atoms): 316 s on 16 vCPUs (AMD EPYC).", "PBEsol single point, with a search for lower electronic states, in the DFT code (128 atoms): 151 s on 16 vCPUs (AMD EPYC).", "RPBE single point, with a search for lower electronic states, in the DFT code (128 atoms): 141 s on 16 vCPUs (AMD EPYC).", "r²SCAN relaxation (129 atoms): 220 s on 8 vCPUs (AMD EPYC 9755).", "r²SCAN relaxation (433 atoms): 22 s on one H100."]}